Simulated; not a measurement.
{"title": "Hydrogen transfer between ligands, on α-cristobalite SiO₂(101) with 4.9 single silanols per nm²: first Zr(NMe₂)₄ binds at O–H and loses NMe₂ as HNMe₂; and in this step one grafted NMe₂ takes a hydrogen from another and leaves as HNMe₂", "sort": "hydrogen transfer between ligands", "process": "Steps of this sort occur in a precursor's thermal decomposition, as in chemical vapour deposition. These molecules and this surface are one of many combinations that were calculated for comparison, and need not be a working process.", "equation": "O–Zr(NMe₂)₃* → O–Zr(NMe₂)(NMeCH₂)* + HNMe₂", "notation": "A star marks what is bound to the surface. The atoms before a grafted atom count the surface's hydrogens that its ligands have taken, and it may be bonded to more. NMe₂ is dimethylamido.", "surface": "α-cristobalite SiO₂(101) with 4.9 single silanols per nm², carrying the product of O–H* + Zr(NMe₂)₄ → O–Zr(NMe₂)₃* + HNMe₂. Its Zr atom is bonded to one O and one OH of the face's own", "molecules": ["Zr(NMe₂)₄, tetrakis(dimethylamido)zirconium (TDMAZ)", "HNMe₂, dimethylamine"], "series": [{"series": "on several surfaces: first Zr(NMe₂)₄ binds at X–H and loses NMe₂ as HNMe₂; and in this step one grafted NMe₂ takes a hydrogen from another and leaves as HNMe₂", "what_changes": "the surface", "here": "α-cristobalite SiO₂(101) with 4.9 single silanols per nm²"}, {"series": "on α-cristobalite SiO₂(101) with 4.9 single silanols per nm²: first M(NMe₂)₄ binds at O–H and loses NMe₂ as HNMe₂; and in this step one grafted NMe₂ takes a hydrogen from another and leaves as HNMe₂", "what_changes": "the central atom M", "here": "Zr"}, {"series": "on α-cristobalite SiO₂(101) with 4.9 single silanols per nm²: first ZrL₄ binds at O–H and loses L as HL; and in this step one grafted L takes a hydrogen from another and leaves as HL", "what_changes": "the ligand L", "here": "NMe₂"}, {"series": "on α-cristobalite SiO₂(101) with 4.9 single silanols per nm²: first a precursor of Zr binds at O–H and loses NMe₂ as HNMe₂; and in this step one grafted NMe₂ takes a hydrogen from another and leaves as HNMe₂", "what_changes": "the rest of the precursor", "here": "Zr(NMe₂)₄"}], "method": {"slab": "The slab was cut from the bulk crystal, with two sheets of tetrahedra. Its lowest layers are held at the bulk's places, and their cut bonds are capped with H. Its top was annealed with the learned potential PET-MAD-S 1.6, and r²SCAN+rVV10 then chose among several forms. The cell has r²SCAN+rVV10's own lattice constants. For this record DFT relaxed all but the 40 held atoms of the slab's 139 (ZrSi₃₂C₆H₃₃N₃O₆₄), in a periodic cell of 12.86 by 12.86 Å at 99° (1.63 nm²) that is 25 Å high.", "dft": "Plane-wave PAW DFT in our DFT code, with a cutoff of 540 eV (around which the plane waves fade out), the Γ point alone, Gaussian smearing of 0.01 eV and a dipole correction. Each gas is one molecule in a box, at the same cutoff. Structures were converged on r²SCAN+rVV10's own forces, to 0.03 eV/Å unless a doubt says otherwise, by our optimiser, in which a learned potential only chooses the next point. Each energy is then a single point with a search for lower electronic states, magnetic ones included. The values in HSE06-D3(BJ), rev-vdW-DF2, RPBE and ωB97M-V are such single points on r²SCAN+rVV10's structures, and not those methods' own minima or saddles. RPBE has no dispersion term, so can put a state that dispersion binds, as it does a large adsorbed molecule, far too high.", "search": "Paths were searched with the potential PET-MAD (PET-MAD-S 1.6, learned from r²SCAN without spin), with D3(BJ) added. From 6 choices of reacting atoms it relaxed 224 poses with the bonds half made, tried to climb from 32 of them to saddles, and drove the bonds from 20 other starts, and found 52 paths, repeats included. A second learned potential made 158 further searches for saddles. 6 of the lowest paths were then tried in DFT. The record gives one that runs downhill from the gas if there is one, and otherwise the lowest, preferring those without side reactions. Each saddle has a negative curvature in DFT, and was followed down on both sides. A lower path, or another reaction altogether, may exist.", "zero_point_terms": "They are harmonic, from the vibrations of 21 atoms at and around the reacting bonds, with all the others held. Each is for r²SCAN+rVV10's own states, and needn't suit a method whose value is between others.", "warnings": "The optimiser's points go through the program's interface for dynamics, which can warn of a trajectory's energy whenever the search jumps to an unrelated structure. A real change of electronic state at a given structure shows against its single point, and is then listed as a doubt."}, "known_errors": ["This sort of step hasn't been checked against measurements. Where 17 of our saddles' energies from the gas were set against experiments, mostly for small molecules on silicon and metals, r²SCAN+rVV10 was off by 0.38 eV on average (70% of their mean size), and too low in 16. On the same structures the error was 0.30 eV (55%) in rev-vdW-DF2, 0.28 eV (51%) in RPBE.", "In 97 random steps of this kind, searched with one potential, a second search with twice the tries found a path more than 0.1 eV lower, or one with no barrier, in 16, where barriers averaged 0.9 eV. Three slower ones hadn't ended, and neither search can find a mechanism that wasn't among its routes.", "On our structures, mostly of non-metals, VASP's single points repeated 133 of r²SCAN+rVV10's barriers to 0.008 eV on average (1% of their mean size), and 159 reaction energies to 0.012 eV (1%). A finer k-mesh moved such values by under 0.01 eV on average (under 1%), and by 0.17 eV at most.", "Energies are electronic ones, extrapolated to no smearing, with no zero-point, thermal or entropy terms and no spin–orbit coupling. They hold for this slab and coverage, and the slab's size wasn't varied for this case."], "doubts": ["Some of these results are doubtful; see the notes after them."], "reacting_bonds": {"site_and_mechanism": "from a CH₃ bonded to one N", "bonds_to_form": ["H128–N132", "Zr112–C124"], "bonds_to_break": ["C124–H128"], "bonds_free_to_break_or_stay": ["Zr112–N132"]}, "outcome": "One saddle was found on the path.", "values": [{"quantity": "barrier", "definition": "The energy of the saddle less that of the surface before the step.", "eV": {"r²SCAN+rVV10": 1.32, "HSE06-D3(BJ)": 1.34, "rev-vdW-DF2": 1.3, "RPBE": 1.42, "ωB97M-V": 1.49}, "agreement": "The slab's 4 methods with dispersion span 0.19 eV, or 14% of r²SCAN+rVV10's value.", "zero_point_term_to_add_eV": {"r²SCAN+rVV10": -0.13}}, {"quantity": "reverse barrier, with further reactions", "definition": "The energy of the saddle less that of the path's end. It isn't that of the equation as written, since other bonds have changed too (in the path's end, H109–N123 formed).", "eV": {"r²SCAN+rVV10": 1.03, "HSE06-D3(BJ)": 1.03, "rev-vdW-DF2": 0.98, "RPBE": 0.84, "ωB97M-V": 1.28}, "agreement": "The slab's 4 methods with dispersion span 0.30 eV, or 29% of r²SCAN+rVV10's value.", "zero_point_term_to_add_eV": {"r²SCAN+rVV10": -0.26}}, {"quantity": "reaction energy, with further reactions", "definition": "The energy of the products apart less that of the surface before the step. It's negative where the step releases energy. The surface after was relaxed from this path's end, and may not be in its lowest form. It isn't that of the equation as written, since other bonds have changed too (in the surface after the step, H109–N123 formed).", "eV": {"r²SCAN+rVV10": 0.9, "HSE06-D3(BJ)": 0.93, "rev-vdW-DF2": 0.94, "RPBE": 0.59, "ωB97M-V": 0.75}, "agreement": "The slab's 4 methods with dispersion agree on the sign, and span 0.19 eV, or 21% of r²SCAN+rVV10's value. RPBE, without dispersion, has the same sign as r²SCAN+rVV10.", "zero_point_term_to_add_eV": {"r²SCAN+rVV10": 0.05}}, {"quantity": "reaction energy before anything leaves, with further reactions", "definition": "The energy of the path's end less that of the surface before the step. It isn't that of the equation as written, since other bonds have changed too (in the path's end, H109–N123 formed).", "eV": {"r²SCAN+rVV10": 0.3, "HSE06-D3(BJ)": 0.31, "rev-vdW-DF2": 0.32, "RPBE": 0.59, "ωB97M-V": 0.22}, "agreement": "The slab's 4 methods with dispersion agree on the sign, and span 0.10 eV, or 33% of r²SCAN+rVV10's value. RPBE, without dispersion, has the same sign as r²SCAN+rVV10.", "zero_point_term_to_add_eV": {"r²SCAN+rVV10": 0.13}}, {"quantity": "desorption energy of what leaves, with further reactions", "definition": "The energy of the products apart less that of the path's end. It includes the surface's relaxation afterwards, and no barrier to it was searched for. It isn't that of the equation as written, since other bonds have changed too (in the surface after the step, H109–N123 formed; in the path's end, H109–N123 formed).", "eV": {"r²SCAN+rVV10": 0.6, "HSE06-D3(BJ)": 0.62, "rev-vdW-DF2": 0.62, "RPBE": 0.0, "ωB97M-V": 0.53}, "agreement": "The slab's 4 methods with dispersion agree on the sign, and span 0.09 eV, or 15% of r²SCAN+rVV10's value.", "zero_point_term_to_add_eV": {"r²SCAN+rVV10": -0.07}}], "rate_constants": {"about": "log₁₀ of rates in s⁻¹ over one saddle at one site, by harmonic transition-state theory. Each takes its method's energies, and r²SCAN+rVV10's quantum vibrations of the atoms that the zero-point terms cover, with those under 50 cm⁻¹ raised to that. The spread is that of the methods with dispersion. It isn't the whole error, since tunnelling, other paths, anharmonic motion and the other atoms' entropy are left out. None is given where a barrier is too low for the theory, or from a molecule that the method binds by under 3kT. They haven't been checked against measurements, and aren't rates of growth or etching.", "tables": [{"of": "From the surface before the step over the saddle.", "rates": [{"celsius": 100, "log10_per_second": {"r²SCAN+rVV10": -3.8, "HSE06-D3(BJ)": -4.0, "rev-vdW-DF2": -3.4, "RPBE": -5.1, "ωB97M-V": -6.1}, "spread_in_decades": 2.7}, {"celsius": 200, "log10_per_second": {"r²SCAN+rVV10": -0.4, "HSE06-D3(BJ)": -0.5, "rev-vdW-DF2": -0.1, "RPBE": -1.4, "ωB97M-V": -2.2}, "spread_in_decades": 2.1}, {"celsius": 300, "log10_per_second": {"r²SCAN+rVV10": 1.8, "HSE06-D3(BJ)": 1.7, "rev-vdW-DF2": 2.1, "RPBE": 1.0, "ωB97M-V": 0.4}, "spread_in_decades": 1.7}, {"celsius": 400, "log10_per_second": {"r²SCAN+rVV10": 3.4, "HSE06-D3(BJ)": 3.3, "rev-vdW-DF2": 3.6, "RPBE": 2.7, "ωB97M-V": 2.2}, "spread_in_decades": 1.4}]}]}, "states": {"about": "All of these are r²SCAN+rVV10's, unless a key names another method. An atom's number is its place in the cell, and a bonded neighbour is any atom within about 1.3 times the sum of the covalent radii, which at a saddle can be a mere contact. Energies count from the surface before the step, with any arriving gas far away. An imaginary wavenumber is from DFT's curvature along a direction that the optimiser's model gave, so its size is a lower limit. Stiff vibrations are the harmonic ones above 1300 cm⁻¹, of the atoms around the reacting bonds alone. A slab's gap and edges are those of the whole thin slab at its k-points, surface states and underside included, so they aren't the material's own. Where a molecule has no bound empty level, its LUMO is a state of its box. The dipole is the whole cell's, and is positive where its positive end is on top.", "in_order": [{"state": "the surface before the step", "is": "a minimum", "energy_eV": 0.0, "lengths_Å": {"H128–N132": 2.54, "Zr112–C124": 3.13, "C124–H128": 1.09, "Zr112–N132": 2.04}, "bonded_neighbours_Å": {"Zr112": "O98 2.01, O104 2.57, N132 2.04, N114 2.05, N123 2.15", "C124": "H128 1.09, H129 1.10, H130 1.10, N123 1.47", "H128": "C124 1.09", "N132": "C133 1.44, C131 1.45, Zr112 2.04"}, "bader_charges_e": {"Zr112": 2.47, "C124": 0.36, "H128": 0.01, "N132": -1.24}, "gap_eV": {"r²SCAN+rVV10": 3.81, "HSE06-D3(BJ)": 4.58}, "band_edges_from_the_vacuum_eV": {"r²SCAN+rVV10": {"highest_filled": -4.99, "lowest_empty": -1.18}, "HSE06-D3(BJ)": {"highest_filled": -5.61, "lowest_empty": -1.03}}, "dipole_e_Å": 0.34}, {"state": "the path's start", "is": "a minimum", "energy_eV": 0.0, "lengths_Å": {"H128–N132": 2.55, "Zr112–C124": 3.13, "C124–H128": 1.09, "Zr112–N132": 2.04}}, {"state": "the saddle", "is": "a saddle", "energy_eV": 1.32, "lengths_Å": {"H128–N132": 1.35, "Zr112–C124": 2.38, "C124–H128": 1.45, "Zr112–N132": 2.23}, "angles_deg": {"C124–H128–N132": 158, "Zr112–N132–H128": 65, "H128–C124–Zr112": 60, "N132–Zr112–C124": 73}, "imaginary_wavenumber_per_cm": 1403, "bonded_neighbours_Å": {"Zr112": "O98 2.00, O104 2.49, N114 2.04, N123 2.08, N132 2.23, H128 2.06, C124 2.38", "C124": "H130 1.10, H129 1.10, N123 1.46, Zr112 2.38", "H128": "N132 1.35, Zr112 2.06", "N132": "H128 1.35, C133 1.44, C131 1.45, Zr112 2.23"}, "bader_charges_e": {"Zr112": 2.45, "C124": -0.03, "H128": 0.32, "N132": -1.23}, "gap_eV": {"r²SCAN+rVV10": 3.26, "HSE06-D3(BJ)": 4.05}, "dipole_e_Å": 0.29}, {"state": "the path's end", "is": "a minimum", "energy_eV": 0.3, "lengths_Å": {"H128–N132": 1.02, "Zr112–C124": 2.26, "C124–H128": 2.78, "Zr112–N132": 2.38}, "bonded_neighbours_Å": {"Zr112": "O98 1.99, O104 2.42, N114 2.04, N123 2.20, N132 2.38, C124 2.26", "C124": "H130 1.09, H129 1.09, N123 1.46, Zr112 2.26", "H128": "N132 1.02", "N132": "H128 1.02, C133 1.47, C131 1.48, Zr112 2.38"}, "bader_charges_e": {"Zr112": 2.39, "C124": -0.07, "H128": 0.37, "N132": -1.09}, "gap_eV": {"r²SCAN+rVV10": 4.12, "HSE06-D3(BJ)": 4.83}, "dipole_e_Å": 0.8, "other_bonds_since_the_reactants": "H109–N123 formed, and O105–H109 parted"}, {"state": "the surface after the step", "is": "a minimum", "lengths_Å": {"Zr112–C124": 2.26}, "stiff_vibrations_per_cm": [1412, 1451, 3070, 3147, 3475, 3761], "bonded_neighbours_Å": {"Zr112": "N114 2.05, N123 2.28, O98 2.10, O105 2.12, O104 2.41, O78 2.67, C124 2.26", "C124": "H130 1.09, H129 1.09, N123 1.48, Zr112 2.26"}, "bader_charges_e": {"Zr112": 2.45, "C124": -0.05}, "gap_eV": {"r²SCAN+rVV10": 3.31, "HSE06-D3(BJ)": 4.08}, "band_edges_from_the_vacuum_eV": {"r²SCAN+rVV10": {"highest_filled": -4.78, "lowest_empty": -1.47}, "HSE06-D3(BJ)": {"highest_filled": -5.37, "lowest_empty": -1.29}}, "dipole_e_Å": 0.1, "other_bonds_since_the_reactants": "O78–Zr112, O105–Zr112 and H109–N123 formed, and O105–H109 parted"}, {"state": "the leaving gas", "is": "a molecule of C₂H₇N", "lengths_Å": {"H128–N132": 1.01}, "bonded_neighbours_Å": {"H128": "N132 1.01", "N132": "H128 1.01, C131 1.45, C133 1.45"}, "bader_charges_e": {"H128": 0.34, "N132": -1.03}, "homo_lumo_gap_eV": {"r²SCAN+rVV10": 5.15, "HSE06-D3(BJ)": 5.6}}]}, "structures": {"about": "Positions in Å of the reacting groups and the atoms that hold them, with the vacuum along +z. The slab is periodic in its plane, so two bonded atoms may be printed a cell apart. The minima and saddles are r²SCAN+rVV10's.", "the path's start": "O98 1.51 11.30 13.77; O104 4.63 11.66 14.20; Zr112 2.41 11.68 15.52; N114 3.49 10.20 16.42; N123 2.78 13.77 15.89; C124 2.25 14.37 17.12; H128 1.35 13.86 17.44; H129 2.99 14.33 17.93; H130 2.01 15.43 16.95; C131 -0.49 12.11 16.15; N132 0.73 11.52 16.67; C133 0.52 10.88 17.95; H134 -0.31 12.57 15.17; H135 -1.28 11.36 16.02; H136 -0.88 12.89 16.82; H137 1.44 10.43 18.31; H138 0.17 11.60 18.70; H139 -0.25 10.09 17.88", "the saddle": "O98 1.51 11.23 13.82; O104 4.63 11.61 14.17; Zr112 2.52 11.68 15.49; N114 3.55 10.21 16.46; N123 2.94 13.72 15.59; C124 2.40 13.56 16.94; H128 1.44 12.48 17.06; H129 3.17 13.54 17.72; H130 1.65 14.32 17.19; C131 -0.54 12.04 16.04; N132 0.63 11.47 16.67; C133 0.32 10.40 17.60; H134 -0.25 12.92 15.46; H135 -1.03 11.34 15.35; H136 -1.29 12.35 16.79; H137 1.22 10.12 18.15; H138 -0.44 10.71 18.32; H139 -0.06 9.50 17.09", "the path's end": "O98 1.48 11.23 13.83; O104 4.62 11.64 14.15; Zr112 2.56 11.77 15.42; N114 3.50 10.32 16.50; N123 3.06 13.91 15.50; C124 2.41 13.57 16.77; H128 0.59 11.56 17.37; H129 3.13 13.58 17.60; H130 1.55 14.20 16.99; C131 -0.59 12.20 15.84; N132 0.44 11.30 16.40; C133 0.00 9.90 16.34; H134 -0.25 13.23 15.86; H135 -0.76 11.92 14.80; H136 -1.53 12.10 16.39; H137 0.69 9.26 16.88; H138 -1.00 9.78 16.76; H139 -0.04 9.58 15.29"}, "notes_on_the_results": {"doubts": ["The prepared surface is metastable. In r²SCAN+rVV10 the step before also gave a product 0.29 eV lower, in which a further proton or ligand had moved.", "By the path's end, H109–N123 formed, and O105–H109 parted too. The equation doesn't show that, and the energies include it."]}, "run_times": ["search for the lowest product with the learned potential PET-MAD and D3(BJ), 2 runs (139 to 149 atoms): 849 to 1,215 s each on 16 vCPUs (AMD EPYC).", "first guesses at the step's saddles with the learned potential PET-MAD and D3(BJ), 2 runs (139 to 149 atoms): 627 to 779 s each on 16 vCPUs (AMD EPYC).", "relaxations with a learned potential, and not DFT, 2 runs (129 to 139 atoms): 24 to 58 s each on one shared H100.", "checks of the proposed structures with the learned potential PET-MAD and D3(BJ), 3 runs (139 to 149 atoms): 53 to 265 s each on 8 vCPUs (AMD EPYC).", "r²SCAN+rVV10 relaxation in our DFT code, with the learned potential PET-MAD choosing the steps, 11 runs (112 to 139 atoms): 32 to 508 s each on 16 vCPUs (AMD EPYC, Intel Xeon).", "r²SCAN+rVV10 single point in our DFT code, with a search for lower electronic states, 14 runs (112 to 139 atoms): 43 to 272 s each on 16 vCPUs (AMD EPYC, AMD EPYC 9755, Intel Xeon, Intel Xeon 6975P-C).", "r²SCAN+rVV10 relaxation of a molecule in our DFT code, with the learned potential PET-MAD choosing the steps (37 atoms): 56 s on 16 vCPUs (AMD EPYC).", "r²SCAN+rVV10 single point of a molecule in our DFT code, with a search for lower electronic states (37 atoms): 48 s on 16 vCPUs (AMD EPYC).", "search for the step's paths with the learned potential PET-MAD and D3(BJ) (139 atoms): 3,342 s on 16 vCPUs (AMD EPYC).", "searches for saddles and their ends with a learned potential, and not DFT, 3 runs (139 atoms): 29 to 65 s each on one shared H100.", "turning groups about their bonds, with no energies: 4 s on 4 vCPUs (AMD EPYC).", "r²SCAN+rVV10 search for saddles and their ends in our DFT code, with the learned potential PET-MAD choosing the steps (139 atoms): 3,047 s on 16 vCPUs (Intel Xeon).", "r²SCAN+rVV10 relaxation of a molecule in our DFT code, with the learned potential PET-MAD choosing the steps, 2 runs (10 atoms): 21 to 62 s each on 8 vCPUs (AMD EPYC, Intel Xeon).", "r²SCAN+rVV10 single point of a molecule in our DFT code, with a search for lower electronic states, 2 runs (10 atoms): 19 to 57 s each on 8 vCPUs (AMD EPYC, Intel Xeon).", "rev-vdW-DF2 single point of a molecule in our DFT code, with a search for lower electronic states (10 atoms): 37 s on 8 vCPUs (Intel Xeon).", "RPBE single point of a molecule in our DFT code, with a search for lower electronic states (10 atoms): 14 s on 8 vCPUs (AMD EPYC).", "HSE06-D3(BJ) single point of a molecule in our DFT code, with a search for lower electronic states (10 atoms): 40 s on 8 vCPUs (Intel Xeon).", "ωB97M-V single point of a molecule in our DFT code, with a search for lower electronic states (10 atoms): 84 s on 8 vCPUs (Intel Xeon).", "rev-vdW-DF2 single point in our DFT code, with a search for lower electronic states (139 atoms): 55 s on 16 vCPUs (AMD EPYC).", "RPBE single point in our DFT code, with a search for lower electronic states (139 atoms): 44 s on 16 vCPUs (AMD EPYC).", "HSE06-D3(BJ) single point in our DFT code, with a search for lower electronic states (139 atoms): 22 s on one H200.", "ωB97M-V single point in our DFT code, with a search for lower electronic states (139 atoms): 31 s on one H200.", "rev-vdW-DF2 single points on 3 structures in our DFT code, with a search for lower electronic states (139 atoms): 375 s on 16 vCPUs (Intel Xeon).", "RPBE single points on 3 structures in our DFT code, with a search for lower electronic states (139 atoms): 159 s on 16 vCPUs (AMD EPYC).", "HSE06-D3(BJ) single points on 3 structures in our DFT code, with a search for lower electronic states (139 atoms): 871 s on 16 vCPUs (Intel Xeon).", "ωB97M-V single points on 3 structures in our DFT code, with a search for lower electronic states (139 atoms): 2,007 s on 16 vCPUs (AMD EPYC).", "r²SCAN+rVV10 force constants by finite differences in our DFT code, 4 runs (129 to 139 atoms): 668 to 2,801 s each on 16 vCPUs (AMD EPYC, Intel Xeon).", "r²SCAN+rVV10 force constants by finite differences in our DFT code (10 atoms): 239 s on 8 vCPUs (AMD EPYC)."]}